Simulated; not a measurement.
{"formula": "BaSn2S5", "space_group": "Pccn", "property": "relaxed structure and ground state", "method": {"name": "revPBE+D3", "program": "dft", "in_general": "The crystal is relaxed with density functional theory in a plane-wave PAW code, using revPBE+D3, with spin. That is revPBE, a GGA functional, with the D3(BJ) correction for dispersion forces. DFT starts from a learned potential's guess (PET-MAD or PET-OMat) where that lies near the starting structure, and from the starting structure too where the guess goes far. A few collinear magnetic orders are tried wherever a moment survives, and the relaxation keeps the starting symmetry unless such an order lowers it. All this is at 0 K, for perfectly ordered crystals, without zero-point energy, spin–orbit coupling or a Hubbard U."}, "structure": {"cell": {"a": 6.661, "b": 10.615, "c": 11.111}, "sites": [["Ba", "4c", 0.25, 0.25, 0.1962], ["Sn", "8e", 0.2458, 0.5601, 0.4697], ["S", "4d", 0.25, 0.75, 0.3357], ["S", "8e", 0.0513, 0.53, 0.6548], ["S", "8e", 0.0708, 0.1392, 0.4371]], "relaxed_in": "revPBE+D3", "starting_structure": "a measured one from the Crystallography Open Database", "before_relaxation": {"space_group": "Pccn", "cell": {"a": 6.674, "b": 10.607, "c": 11.394}, "sites": [["Ba", "4c", 0.25, 0.25, 0.198], ["Sn", "8e", 0.2465, 0.5596, 0.4728], ["S", "4d", 0.25, 0.75, 0.3455], ["S", "8e", 0.0501, 0.5292, 0.6492], ["S", "8e", 0.0702, 0.1349, 0.4349]]}}, "values": {"volume_Å3_per_atom": 24.55, "density_g_per_cm3": 4.52, "formation_energy_eV_per_atom": -0.951, "band_gap_eV": 1.58, "least_direct_gap_eV": 1.66, "magnetic_order": "none"}, "measured": ["Measured at an unlisted temperature: a = 6.674 Å, b = 10.607 Å and c = 11.394 Å (Luo et al., Inorganic Chemistry, 2012; COD 4331672). The relaxed volume is 2.6% smaller. In the measured cell, the relaxed fractional coordinates put every atom within 0.12 Å of its measured place."], "notes_on_the_results": {"notes": ["Relaxed BaSn₂S₅: space group Pccn, 32 atoms in the primitive cell, 24.55 Å³ per atom, 4.52 g/cm³", "Neighbours: Ba has 10 S at 3.16 to 3.50 Å. Sn has 5 S at 2.45 to 2.60 Å [SnS₅ trigonal bipyramid]. S1 has 2 Sn at 2.51 Å (107° apart) and 2 Ba at 3.35 Å. S2 has 2 Sn at 2.45 and 2.60 Å (90° apart) and 2 Ba at 3.29 and 3.50 Å. S3 has 2 Sn at 2.47 and 2.54 Å (95° apart) and 2 Ba at 3.16 and 3.33 Å. The shortest Sn–Sn distance is 3.58 Å.", "Formation energy: −0.951 eV per atom, from bcc Ba (space group Im-3m), white Sn (space group I4_1/amd; revPBE+D3 puts this form 96 meV per atom lower than grey Sn) and orthorhombic S₈ (space group Fddd).", "Magnetism: no moments survive from a start with parallel spins.", "Band gap (revPBE+D3): 1.58 eV, indirect, from a point near k = (0, 0, 0.39) to Γ. At their nearest, the two edges' k-points lie 0.22 Å⁻¹ apart. The least direct gap is 1.66 eV, at Γ. Here k is in the reciprocal axes of the conventional cell."]}, "run_times": {"this_calculation": ["The learned potential PET-MAD, first guess at the structure, which DFT may not use (32 atoms): 12 s on 4 vCPUs (AMD EPYC).", "revPBE+D3 single point, 2 runs (32 atoms): 27 s (54 k-points) and 55 s (12 k-points, spin-polarised) on 4 vCPUs.", "revPBE+D3 relaxation (32 atoms, 12 k-points, 7 steps): 11 s on 16 vCPUs (AMD EPYC).", "revPBE+D3 single point with band energies, 2 runs (32 atoms, 12 k-points): 7 s (bands at 15 k-points) and 14 s (bands at 48 k-points) on 16 vCPUs (AMD EPYC).", "revPBE+D3 single point with band energies (32 atoms, 12 k-points, bands at 7 k-points): 31 s on 4 vCPUs (AMD EPYC).", "s-dftd3, D3 dispersion energies at several volumes (32 atoms): 1 s on 4 vCPUs (Intel Xeon).", "Together these used 17 vCPU-minutes."]}}